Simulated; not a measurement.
{"formula": "Ra4CeMn3O12", "space_group": "R-3m", "property": "magnetic ground state among collinear orders", "method": {"name": "r²SCAN+U (U = 1 eV on Ce and 1.7 eV on Mn)", "program": "dft", "known_error": "On oxides and halides with a U in our tests, it told rightly whether a magnet has a net moment or is an antiferromagnet in 158 of 184, missed measured ordered moments by 0.3 μB on average, and gave an order to 10 of 11 that really have none."}, "notes": ["The moments are spins alone, and a site's is that within a sphere whose radius is about 0.4 of its atom's shortest bond.", "A label such as Mn1 counts that element's sites, in the structure's order.", "The values with spin–orbit coupling rest on a further run, with no atom moved and the spins started along c. All the others leave it out.", "Nearly all the compounds of Ra from which the hull is built are copies of like elements' compounds, so a missing competing phase is likelier than usual.", "In our tests on oxides, the gap in r²SCAN with a U missed measured ones by 0.5 eV on average, and was about as often too wide as too narrow."], "caution": "Some of these results are doubtful; see the notes after them.", "structure": {"cell": {"a": 5.926, "c": 28.844}, "sites": [["Ra", "6c", 0, 0, 0.131], ["Ra", "6c", 0, 0, 0.2837], ["Ce", "3a", 0, 0, 0], ["Mn", "3b", 0, 0, 0.5], ["Mn", "6c", 0, 0, 0.4128], ["O", "18h", 0.1427, 0.8573, 0.4577], ["O", "18h", 0.1552, 0.8448, 0.6225]], "relaxed_in": "r²SCAN+U (U = 1 eV on Ce and 1.7 eV on Mn)", "starting_structure": "a guess, made by putting other elements into another crystal's structure, with its cell estimated from like compounds, by learned potentials and a fit to DFT's volumes"}, "values": {"magnetic_order": "antiferromagnetic", "kind_of_order_is_decided_in_this_method": true, "net_moment_μB_per_formula_unit": 0.0, "site_moments_μB": {"Mn1": [2.56, -2.56], "Mn2": [2.59, -2.59]}, "with_spin_orbit": {"sizes_of_spin_moments_μB": {"Mn": 2.58}}, "without_it_on_the_same_k_points": {"sizes_of_spin_moments_μB": {"Mn": 2.58}}, "list_of_orders": [{"order": "the ground state's order (spins opposed in all of the Mn1–Mn2 pairs at 2.54 Å and all of the Mn2–Mn2 pairs at 5.70 Å)", "energy_meV_per_magnetic_atom": -23}, {"order": "spins opposed in all of the Mn1–Mn2 pairs at 2.54 Å and 2/3 of the Mn2–Mn2 pairs at 5.70 Å", "energy_meV_per_magnetic_atom": -23}, {"order": "spins opposed in all of the Mn1–Mn2 pairs at 2.54 Å and 1/3 of the Mn2–Mn2 pairs at 5.70 Å", "energy_meV_per_magnetic_atom": -23}, {"order": "parallel spins", "energy_meV_per_magnetic_atom": 0}]}, "ground_state": {"method": "r²SCAN+U", "program": "dft", "energy_above_hull_meV_per_atom": 0}, "notes_on_the_results": {"notes": ["By their coarse meshes of k-points, the list's energies can be several meV off.", "Spins are opposed in all of the Mn1–Mn2 pairs at 2.52 Å. The spins form alternating (001) layers, 2.5 to 4.6 Å apart.", "This is the lowest state found from 11 collinear starts. The list's distances and energies, per Mn, are from rougher runs with fewer k-points, on the structure relaxed from parallel spins. With the two compared states relaxed and with the full k-points, this state lies 25 meV per Mn below parallel spins. The list leaves out further states, from −19.9 up."]}}